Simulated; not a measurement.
{"formula": "GdAs", "space_group": "Fm-3m", "property": "relaxed structure and ground state", "method": {"name": "RPBE", "program": "dft", "in_general": "The crystal is relaxed with density functional theory in a plane-wave PAW code, using RPBE, a GGA functional, with spin. DFT starts from a learned potential's guess (PET-MAD or PET-OMat) where that lies near the starting structure, and from the starting structure too where the guess goes far. A few collinear magnetic orders are tried wherever a moment survives, and the relaxation keeps the starting symmetry unless such an order lowers it. All this is at 0 K, for perfectly ordered crystals, without zero-point energy, spin–orbit coupling, a Hubbard U or long-range dispersion forces."}, "caution": "Some of these results are doubtful; see the notes after them.", "structure": {"cell": {"a": 5.951}, "sites": [["Gd", "4a", 0, 0, 0], ["As", "4b", 0.5, 0.5, 0.5]], "relaxed_in": "RPBE", "starting_structure": "a measured one from the Crystallography Open Database", "before_relaxation": {"space_group": "Fm-3m", "cell": {"a": 5.854}, "sites": [["Gd", "4a", 0, 0, 0], ["As", "4b", 0.5, 0.5, 0.5]]}}, "values": {"volume_Å3_per_atom": 26.35, "density_g_per_cm3": 7.32, "formation_energy_eV_per_atom": -1.484, "band_gap_eV": 0.0, "magnetic_order": "ferromagnetic", "net_spin_moment_μB_per_formula_unit": 7.0, "largest_atomic_spin_moment_μB": 6.95}, "measured": ["Measured at an unlisted temperature: a = 5.854 Å (Wyckoff, Crystal Structures, volume 1, 1963; COD 9008637). The relaxed volume is 5.0% larger."], "notes_on_the_results": {"notes": ["Relaxed GdAs: space group Fm-3m, 2 atoms in the primitive cell, 26.35 Å³ per atom, 7.32 g/cm³", "Neighbours: Gd has 6 As at 2.98 Å [GdAs₆ octahedron]. As has 6 Gd at 2.98 Å.", "Formation energy: −1.484 eV per atom, from ferromagnetic hcp Gd (space group P6_3/mmc) and grey As (space group R-3m).", "Magnetism: undecided, since the lowest states are too close to rank with confidence. One has opposed spins and no net moment, and the results here are for another, which is ferromagnetic, with a net moment of 7.00 μB per formula unit (μ₀M = 1.547 T). The moments within atomic spheres, whose radii are about 0.4 of each atom's shortest bond and so grow with it, are Gd 6.95, As −0.06 μB.", "This is the lowest state found from four collinear starts. On the structure relaxed from parallel spins, rougher runs with fewer k-points give the states these energies in meV per Gd, by the share of Gd–Gd pairs that are opposed: parallel, 0; half at 4.21 Å and all at 5.95 Å, +0.3; 2/3 at 4.21 Å and none at 5.95 Å, +1.7; 2/3 at 4.21 Å and 1/3 at 5.95 Å, +2.4. With each relaxed and with the full k-points, the best other state lies 0.4 meV per Gd higher.", "Band gap (RPBE): none, so it is a metal. Its electrons could fill whole bands, but these overlap the next by at least 1.12 eV. The density of states at the Fermi level, averaged over about 0.1 eV, is 0.07 per eV per atom. Its spin polarisation is 66%, in favour of the majority spin. It is on the verge of being a half-metal, and isn't counted as one: the minority spin has a gap of 0.33 eV, with the Fermi level within 0.05 eV of its upper edge."]}, "run_times": {"this_calculation": ["RPBE single point, 5 runs (spin-polarised): from 3 s (2 atoms, 6×6×6 k-mesh) to 6 s (8 atoms, 256 k-points, light settings) on 4 vCPUs (AMD EPYC), summing to 20 s.", "RPBE single point (8 atoms, 1,024 k-points, spin-polarised): 14 s on 16 vCPUs (Intel Xeon).", "RPBE relaxation, 2 runs (2 atoms, spin-polarised): 6 s (12×12×12 k-mesh, 4 steps) and 6 s (16×16×16 k-mesh, 3 steps) on 4 vCPUs (AMD EPYC).", "RPBE relaxation (4 atoms, 2,048 k-points, spin-polarised, 4 steps): 9 s on 16 vCPUs (AMD EPYC).", "RPBE single point with band energies, 6 runs (2 atoms, 16×16×16 k-mesh, spin-polarised): from 6 s (bands at 6 k-points) to 8 s (bands at 145 k-points) on 4 vCPUs (AMD EPYC), summing to 39 s.", "Together these used 11 vCPU-minutes."]}}